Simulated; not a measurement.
{"formula": "Li6UTi2N6", "space_group": "P-31m", "property": "plasma frequency and Fermi velocity", "method": {"name": "r²SCAN", "program": "The DFT code and BoltzTraP2 26.3.1", "known_error": "In our tests on 28 metals, its plasma frequencies missed the measured ones by 13% in the median and were mostly too high, most of all in the magnets Fe and FeSn, at 1.7 and 2.6 times the measured."}, "notes": ["BoltzTraP2 interpolated the bands from 4912 irreducible k-points. The sums over the Fermi surface are at 300 K, without spin–orbit coupling. The plasma frequency is Drude's, unscreened. All electrons are taken to have one mean free path λ, which isn't calculated. Correlations that make electrons heavier are left out.", "In reality an actinide's 5f bands are much changed by spin–orbit coupling and by correlation, which are left out, so these figures are only a rough guide wherever those bands reach the Fermi level.", "These are the figures of the magnetic order that is given, and can change much with that order.", "The remaining notes are on the crystal's structure and ground state.", "A partly filled 5f shell has several states in r²SCAN, and a calculation can end in one that is up to 0.1 eV per atom above the lowest, with another gap and another ranking of the magnetic orders. In our tests, r²SCAN's volumes for metals with moments on uranium ran from 4% too small to 7% too large. In our tests against measurement, r²SCAN bound U₂N₃ too strongly, by 0.12 to 0.15 eV per atom, though it had UN's formation energy right.", "DFT can miss strong correlation in the 5f bands of uranium, so the real states at the Fermi level may be quite different.", "r²SCAN can give a metal moments that are too large, or that the real one lacks, and can choose the wrong order."], "caution": "Some of these results are doubtful; see the notes after them.", "values": {"plasma_frequency_eV": 0.55, "rms_fermi_velocity_1e5_m_per_s": 1.21, "resistivity_times_mean_free_path_1e-16_ohm_m2": 236, "lowest_plasma_frequency_eV": 0.06, "highest_plasma_frequency_eV": 0.67, "resistivity_times_mean_free_path_along_best_axis_1e-16_ohm_m2": 159, "resistivity_times_mean_free_path_along_worst_axis_1e-16_ohm_m2": null}, "structure": {"cell": {"a": 5.572, "c": 5.399}, "sites": [["Li", "6k", 0.3397, 0, 0.3788], ["U", "1a", 0, 0, 0], ["Ti", "2c", "1/3", "2/3", 0], ["N", "6k", 0.3393, 0, 0.7816]], "relaxed_in": "r²SCAN", "starting_structure": "a calculated one, made by putting other elements into a structure from the Materials Project or the Crystallography Open Database and relaxing it with the learned potential PET-OMat"}, "ground_state": {"method": "r²SCAN", "program": "dft", "energy_above_hull_meV_per_atom": 67, "magnetic_order": "antiferromagnetic"}, "notes_on_the_results": {"notes": ["The plasma frequency is 0.67 eV in the ab plane and 0.06 along c, with a root mean square of 0.55. On their own k-mesh, these sums have 0.077 states per eV and atom at the Fermi level.", "The resistivity times λ is 159 × 10⁻¹⁶ Ω m² in the ab plane and 8500 along c, with a harmonic mean of 236. A product of over 999 isn't given as a value, since it is only rough, and the k-mesh's noise can make it far too low.", "A plasma frequency under 0.2 eV may be mostly the k-mesh's noise.", "In this method it has few carriers, whose number rests on a slight overlap of the bands, so these figures are only rough.", "The remaining notes are on the crystal's structure and ground state.", "The ground state's moments on uranium are the spins alone, without the orbital moments that spin–orbit coupling brings. The real moments on uranium, and their order, may be quite different, and in many such metals they vanish.", "The Ti ions lie on a symmetry axis and, by a rough count from the net moment, may have their d level partly filled, and no run started from a Jahn–Teller distortion that alternates from ion to ion. So r²SCAN could have missed a gap that needs such a distortion, or an order of the orbitals or charges.", "The ground state's bands, in r²SCAN, touch or overlap only slightly, and that functional can close a real gap.", "Spin–orbit coupling takes the ground state's density of states at the Fermi level from 0.15 to 0.20 per eV per atom."]}, "run_times": {"this_property": ["r²SCAN single point with band energies, 20 runs (30 atoms, 384 k-points, spin-polarised): from 40 s (bands at 44 k-points) to 3.3 min (bands at 614 k-points) on 16 vCPUs, summing to 38 min.", "BoltzTraP2, band interpolation and Boltzmann transport, 5 runs (30 atoms, 14 bands): from 4 s (84 irreducible k-points) to 32 s (1,700 irreducible k-points) on 4 vCPUs, summing to 50 s.", "BoltzTraP2, band interpolation and Boltzmann transport (30 atoms, 14 bands, 4,912 irreducible k-points): 96 s on 32 vCPUs (AMD EPYC).", "Together these used 11 vCPU-hours."]}}